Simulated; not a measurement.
{"formula": "NbSe2", "space_group": "R3m", "property": "Bader charges", "method": {"name": "r²SCAN+rVV10, with Bader's analysis of the density", "program": "our DFT code", "known_error": "In our tests on over 100 crystals, our DFT code's and VASP's mean charges of an element differed by 0.01 e in the median, and by about 0.3 e at most, in perchlorates, where our DFT code's match a calculation with all the electrons."}, "notes": ["A Bader charge is not an oxidation state: in a salt it's usually smaller, and in an alloy it also counts how the atoms share the space.", "Our own script averages the atoms' charges, and gives any maximum of the density on a bond between two like atoms of a non-metal or metalloid to those atoms.", "Electrons between the atoms, as in an electride, count as an atom's unless the density has a maximum there.", "The remaining notes are on the crystal's structure and ground state.", "r²SCAN+rVV10 can give a metal moments that are too large, or that the real one lacks, and can choose the wrong order."], "caution": "The crystal's structure or ground state is in some doubt; see the notes after the results.", "structure": {"cell": {"a": 3.473, "c": 19.383}, "sites": [["Nb", "3a", 0, 0, 0], ["Se", "3a", 0, 0, 0.2474], ["Se", "3a", 0, 0, 0.4196]], "relaxed_in": "r²SCAN+rVV10", "starting_structure": "a calculated one from the Alexandria database"}, "values": {"mean_charges_e": {"Nb": 1.53, "Se": -0.77}, "mean_basin_volumes_Å3": {"Nb": 13.9, "Se": 26.8}}, "ground_state": {"method": "r²SCAN+rVV10", "program": "our DFT code", "energy_above_hull_meV_per_atom": 0, "magnetic_order": "ferromagnetic", "kind_of_order_is_decided_in_this_method": false}, "notes_on_the_results": {"notes": ["The remaining notes are on the crystal's structure and ground state.", "The crystal's relaxation began in space group Fmm2 with 3 atoms in the primitive cell, and didn't keep that symmetry, though it ended within 0.03 Å of some that it had lacked.", "The magnetic order is undecided, since the lowest states are too close to rank with confidence."]}, "run_times": {"this_property": ["Our DFT code, r²SCAN+rVV10 single point with Bader charges (12 atoms, 336 k-points, spin-polarised): 1.7 min on 16 vCPUs (AMD EPYC)."]}}